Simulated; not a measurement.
{"formula": "Y2Sc3", "space_group": "I4/mmm", "property": "optical response and colour of a metal", "method": {"name": "r²SCAN", "program": "dft", "known_error": "In our tests on 21 metals, its reflectance near 633 nm missed the measured one by 4 percentage points in the median, but by 19 to 28 in copper, TiN and AuAl₂, and in an earlier test by 38 in VN."}, "notes": ["The spectrum is that of independent particles, without local fields or spin–orbit coupling. The free electrons' damping isn't calculated, but taken as 0.1 eV. The transitions between bands are smeared by 0.1 eV, and their lifetimes, which would smooth peaks and dips, are left out.", "A reflectance is a flat surface's at normal incidence, and the colour is that of its mirror reflection in daylight. They and ε are means over polarisations. The film is free-standing and has that mean ε, and the sunlight is AM1.5G. The sphere is far smaller than the wavelength, and a value for a range is a mean over photon energy. The dip is the lowest clear local minimum from 390 to 750 nm, and its place is only rough.", "These are the figures of the magnetic order that is given, and can change much with that order. The plasma energy and colour can be far off if the moments are false.", "The lowest plasmon is taken as the first energy at which ε₁ rises through zero with an ε₂ under 2, or under 5 if that zero is sharp. The strongest peak of energy loss can lie far higher. Over 8 eV ε₁ often grazes zero, so the plasmon can be many eV wide, and another zero could have counted. Its energy hasn't been tested against measurement.", "The remaining notes are on the crystal's structure and ground state.", "r²SCAN can give a metal moments that are too large, or that the real one lacks, and can choose the wrong order."], "caution": "The crystal's structure or ground state is in some doubt; see the notes after the results.", "values": {"unscreened_plasma_energy_of_free_electrons_eV": 2.05, "least_unscreened_plasma_energy_over_polarisations_eV": 1.48, "polarisation_of_plasmon_and_onset": "across c", "lowest_plasmon_eV": 12.35, "interband_onset_eV": null, "reflectance_percent": {"450 nm": 44, "550 nm": 50, "633 nm": 54, "650 nm": 56}, "permittivity_at_633_nm": {"ε1": -4.2, "ε2": 13}, "dip_in_reflectance": {"wavelength_nm": 400, "reflectance_percent": 40}, "interband_ε2": {"0.5 eV": 61, "0.75 eV": 41, "1 eV": 31, "1.25 eV": 28, "1.5 eV": 21, "2 eV": 12, "3 eV": 8.2, "5 eV": 3.7}, "plasmonic_quality_−ε1/ε2_at_633_nm": 0.33, "colour_CIELAB": {"L*": 76, "a*": 0, "b*": 7, "C*": 7}, "sunlight_absorbed_by_an_opaque_piece_percent": 45, "daylight_through_a_10_nm_film_percent": 36, "width_of_hyperbolic_range_eV": 0.0, "absorption_of_a_small_sphere_in_water_um2_per_um3": {"400 to 700 nm": 25, "700 to 1350 nm": 6.2}, "mean_interband_ε2_from_800_to_2500_nm": 33}, "structure": {"cell": {"a": 3.519, "c": 23.17}, "sites": [["Y", "4e", 0, 0, 0.1901], ["Sc", "2a", 0, 0, 0], ["Sc", "4e", 0, 0, 0.4123]], "relaxed_in": "r²SCAN", "starting_structure": "a calculated one from the Alexandria database"}, "ground_state": {"method": "r²SCAN", "program": "dft", "energy_above_hull_meV_per_atom": 79, "magnetic_order": "antiferromagnetic"}, "notes_on_the_results": {"notes": ["The free electrons' plasma energy is 2.05 eV (2.3 across c and 1.5 along c). The plasmon is given for light polarised across c, where the crystal conducts best. That polarisation's ε₁ first rises through zero at 0.31 eV, but with an ε₂ of 76 that is too damped to count as a plasmon. The lowest zero that is sharp, or has little loss, is the plasmon at 12.35 eV.", "Up to 8 eV, the mean ε₂ of the transitions between bands has local peaks of 5.5 at 6.9 eV and 3.9 at 7.7 eV. For light polarised across c, the ε₂ of the transitions between bands is already over 1 at 0.3 eV, the lowest energy that is looked at, so no onset is given. A clear window, in which it stays under 1 just above the plasmon, is looked for only where the plasmon lies under 5 eV.", "Between 0.5 and 5 eV, a small sphere of it in water absorbs with its most prominent peak at 4.84 eV, where its cross-section for each volume is 109 μm² per μm³ and ε is −1.9 + 3.1i for the polarisation that absorbs most. The sphere's plasmon needs ε₁ near −3.5 and a small ε₂.", "From 5.47 eV to 6.34 eV, ε₁ is negative for one polarisation and positive for another, and that is the widest of several such stretches. But to count as hyperbolic it has to be larger in size than ε₂ in both, and no such range is 0.05 eV wide. Within that stretch it comes nearest at 5.87 eV, where ε is −0.83 + 2.7i across c and 1.0 + 3.4i along c.", "The remaining notes are on the crystal's structure and ground state.", "Against the structure on which the magnetic orders were first compared, the lowest one's relaxation strains the crystal by up to 1.8% and shifts atoms by up to 0.14 Å."]}, "run_times": {"this_property": ["r²SCAN single point with independent-particle optics (5 atoms, 784 k-points, 392-point k-mesh for the optics, 94 bands, k·p interpolation between the k-points, spin-polarised): 2.2 min on 4 vCPUs (AMD EPYC)."]}}